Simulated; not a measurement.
{"step": "Ge–H + H on an anion → bare Ge + H₂, in a cell of charge +1", "site": "a dangling bond on Ge, backed by two Ge and one Si", "place": "0.5 Å into the Si₀.₂₅Ge₀.₇₅ from interface 2, relaxed Si₀.₂₅Ge₀.₇₅(001) under SiO₂", "stack": "SiO₂ on relaxed Si₀.₂₅Ge₀.₇₅(001)", "series": ["H that takes the H off one passivated site (at H112, a dangling bond on Ge, backed by two Ge and one Si) in a stack of SiO₂ on relaxed Si₀.₂₅Ge₀.₇₅(001), by that H", "the step X–H + H on an anion → bare X + H₂, in a cell of charge +1 (X is the site's own atom), at the dangling bonds in a stack of SiO₂ on relaxed Si₀.₂₅Ge₀.₇₅(001)", "X–H + H on an anion → bare X + H₂, in a cell of charge +1 (X is the site's own atom), at the dangling bond that H112 leaves in a stack of SiO₂ on relaxed Si₀.₇₅Ge₀.₂₅(001), and in stacks of the same bonding, by the channel's share of Ge"], "model": "The clean cell has 212 atoms and is 11.2 × 11.2 Å in the plane. It repeats 18 Å of Si₀.₂₅Ge₀.₇₅ and 12 Å of amorphous SiO₂, with no vacuum. In the plane the Si₀.₂₅Ge₀.₇₅ has r²SCAN's lattice constant (a = 5.611 Å). The alloy is ordered, but its atoms that bond to the film's anions are all Si, and those that bear H are Ge. Its band edges are those of a 16-atom cell of another order, which in r²SCAN lay within 0.06 eV (about 10% of the gap) of the mean of six random 64-atom ones. The film is one small, fully bonded network of about 2.2 g/cm³, which stands in for the glass. The channel's atoms with one, two and three bonds to O number 5, 2 and 1 at interface 1, and 4, 3 and 2 at interface 2. The cell has the bonds of a model of SiO₂ on relaxed Si₀.₅Ge₀.₅(001). That is one of 48 networks that were annealed by switching bonds under a model of springs, with four H atoms on chosen sorts of site. The learned potential PET-MAD relaxed the lowest, and r²SCAN chose among eight for a low energy, a clean gap, a small field in the channel and a usual density. The cell was aged until 47 anneals and pushes with PET-MAD proposed nothing that r²SCAN put 0.01 eV lower. r²SCAN then relaxed its atoms and its period. A real interface has many local structures, and this is only one. The alloy's order has two planes of pure Ge and two of half Ge in turn, which a trend with depth will follow.", "method": "Plane-wave PAW DFT in our DFT code, with waves that fade out about a cutoff of 510 eV and end at 561, the one k-point (¼, ¼, ¼) and 0.01 eV of Gaussian smearing. A model of springs sketched routes for this step, with its possible partners and the sides from which they meet. A learned potential followed those, and proposed 3 routes. The meta-GGA r²SCAN took a single point at each one's top, and relaxed the ends of the lowest 2, with all atoms free in a fixed lattice. It ran a climbing-image nudged elastic band of five inner images on 1 of them. The screened hybrid HSE06 then relaxed that route's ends and band again. The values in the double range-separated hybrid HISS are single points on HSE06's structures. A charge's periodic images are removed by this study's own solution of Komsa and Pasquarello's model for layered dielectrics. A band edge is the bulk's in the same functional, lined up by the potential in its layer. Every functional's start, top and end were solved with a search for lower electronic states. This is one step at one site of one model, and another mechanism can be lower. The energies have no vibrations, tunnelling or temperature.", "known_errors": "Against 10 measured activation energies of H₂'s reaction with dangling bonds and of the H's loss, with zero-point terms, HSE06 was 0.35 eV off on average (16% of their size). That missed our marks, but beat predicting no change between like cases. The others' mean misses were: HISS 0.36 eV (17%), r²SCAN 0.39 eV (18%). At the Si and Ge of a channel, its barriers counted from H₂ in the gas were on average 0.33 eV too low (21%), and its energies to free an H atom 0.48 eV too high (18%). Some of the measured barriers count from H₂ dissolved in the oxide, which could move that first error by 0.1 eV (6%) either way. Those are all in Si, SiGe, SiC or SiO₂, and no other material's, passivant's or step's energy was checked. This stack's HSE06 barrier for electrons from Si₀.₂₅Ge₀.₇₅ into amorphous SiO₂, as a mean over its interfaces, is 0.81 eV (26%) under one laboratory's measurement. In 162 cases drawn at random, a wider search from another seed found a top over 0.1 eV lower in r²SCAN for 11, by up to 1.05 eV (65% of its barrier). In 124 cases, VASP's r²SCAN barrier on the same structures differed by 0.01 eV on average (0.9%). A site alone was relaxed once from the clean stack's structure, with no search for lower forms. ", "conventions": "The reaction energy is the end's less the start's. Each is this route's own local minimum, with the reactants or the products side by side, and their lowest form can lie well under it. Atoms keep their numbers in the clean stack, but for added ones and the site's own H, which follow those, and z runs across the layers. Each near atom is given in one periodic image, so a bond may cross the cell's edge. An IAO charge is an atom's charge in our DFT code's intrinsic atomic orbitals. This thin cell's gap is wider than the bulk's, so it can hold a carrier on atoms that it would leave in a thick layer.", "bonds_in_HSE06": {"broken": ["Ge5–H213", "O157–H214"], "formed": ["H213–H214"]}, "barrier_eV": {"HSE06": 0.44, "HISS": 0.53, "r²SCAN": 0.35}, "reverse_barrier_eV": {"HSE06": 0.26, "HISS": 0.24, "r²SCAN": 0.35}, "reaction_energy_eV": {"HSE06": 0.18, "HISS": 0.29, "r²SCAN": 0.01}, "eV over the neutral dangling bond alone, H₂ in the gas and a hole at the valence edge of Si₀.₂₅Ge₀.₇₅": {"start": {"HSE06": 0.17, "HISS": -0.05, "r²SCAN": 0.49}, "top": {"HSE06": 0.61, "HISS": 0.48, "r²SCAN": 0.84}, "end": {"HSE06": 0.35, "HISS": 0.25, "r²SCAN": 0.49}}, "agreement_of_the_functionals": {"spread_of_the_barrier": "0.18 eV, or 41% of HSE06's barrier", "all_give_the_reaction_energy_one_sign": true}, "paths": {"HSE06": {"distance_along_it_angstrom": [0.0, 0.34, 0.73, 1.52, 2.06, 2.82, 3.26], "uncorrected_energy_eV": [0.0, 0.08, 0.45, 0.27, 0.24, 0.24, 0.24], "lengths_angstrom": {"Ge5–H213": [1.56, 1.58, 1.74, 2.05, 2.26, 2.64, 2.79], "O157–H214": [0.99, 1.02, 1.4, 2.01, 2.29, 2.66, 2.98], "H213–H214": [1.52, 1.31, 0.9, 0.78, 0.76, 0.75, 0.75]}}, "r²SCAN": {"distance_along_it_angstrom": [0.0, 0.6, 1.31, 1.91, 2.59, 3.52, 3.88], "uncorrected_energy_eV": [0.0, 0.36, 0.21, 0.15, 0.11, 0.09, 0.09], "lengths_angstrom": {"Ge5–H213": [1.56, 1.74, 2.04, 2.33, 2.66, 3.12, 3.11], "O157–H214": [1.0, 1.42, 1.97, 2.25, 2.56, 3.07, 3.16], "H213–H214": [1.49, 0.9, 0.78, 0.76, 0.75, 0.75, 0.75]}}}, "hydrogen's_vibrations_in_r²SCAN": {"moving_atoms_with_all_others_held": ["H213", "H214"], "harmonic_modes_per_cm": {"start": [488, 567, 779, 1104, 1908, 2998], "top": ["493i", 427, 849, 1079, 1435, 2198], "end": [77, 130, 167, 175, 290, 4361]}, "zero_point_energy_to_add_eV": {"barrier": {"H": -0.115, "D": -0.081}, "reverse_barrier": {"H": 0.049, "D": 0.035}, "reaction_energy": {"H": -0.164, "D": -0.116}}}, "rates": {"about": "Estimates as (kT/h) exp(−barrier/kT), with any zero-point term above, and with no entropy or tunnelling. They are for atoms that already lie as at that end, so the supply of a reactant isn't in them. A barrier under 0.15 eV has none, nor has a path with no top between its ends, or an end that is held or that lies over a dip. The isotope ratio is from the harmonic partition functions of the modes above. An error of 0.1 eV is a factor of 18 at 125 °C, and of 6 at 400 °C.", "forward at 125 °C": {"log10_per_second": {"HSE06": 8.8, "HISS": 7.7, "r²SCAN": 9.9}, "spread_in_decades": 2.2, "rate_over_that_with_D_for_every_moving_H": 3.0}, "forward at 400 °C": {"log10_per_second": {"HSE06": 10.7, "HISS": 10.0, "r²SCAN": 11.4}, "spread_in_decades": 1.4, "rate_over_that_with_D_for_every_moving_H": 2.1}, "reverse at 125 °C": {"log10_per_second": {"HSE06": 9.0, "HISS": 9.3, "r²SCAN": 7.9}, "spread_in_decades": 1.4, "rate_over_that_with_D_for_every_moving_H": 1.8}, "reverse at 400 °C": {"log10_per_second": {"HSE06": 10.8, "HISS": 11.0, "r²SCAN": 10.2}, "spread_in_decades": 0.8, "rate_over_that_with_D_for_every_moving_H": 1.9}}, "electrons_in_HSE06": {"gap of Si₀.₂₅Ge₀.₇₅, eV": 0.83, "start": {"iao_charges": {"H213": -0.09, "H214": 0.41, "Ge5": -0.06, "O157": -0.74}}, "top": {"iao_charges": {"H213": -0.04, "H214": 0.25, "Ge5": 0.08, "O157": -0.84}}, "end": {"iao_charges": {"H213": 0.02, "H214": 0.01, "Ge5": 0.17, "O157": -0.91}, "localised orbitals over the valence edge of Si₀.₂₅Ge₀.₇₅": [{"eV": 0.04, "spin": "both", "filling": 0.0, "largest_shares": {"Ge5": 0.44}}]}}, "ends_in_HSE06": {"start": [{"atom": "H213", "bonds_angstrom": {"Ge5": 1.564}}, {"atom": "H214", "bonds_angstrom": {"O157": 0.989}}, {"atom": "Ge5", "bonds_angstrom": {"H213": 1.564, "Si4": 2.447, "Ge14": 2.465, "Ge13": 2.485}, "bond_angles_degrees": [103.4, 107.2, 107.5, 112.0, 113.1, 113.5]}, {"atom": "O157", "bonds_angstrom": {"H214": 0.989, "Si126": 1.74, "Si6": 1.815}, "bond_angles_degrees": [116.1, 119.0, 124.6]}], "end": [{"atom": "H213", "bonds_angstrom": {"H214": 0.75}}, {"atom": "H214", "bonds_angstrom": {"H213": 0.75}}, {"atom": "Ge5", "bonds_angstrom": {"Ge13": 2.44, "Ge14": 2.44, "Si4": 2.503}, "bond_angles_degrees": [109.0, 115.7, 119.4]}, {"atom": "O157", "bonds_angstrom": {"Si126": 1.642, "Si6": 1.658}, "bond_angles_degrees": [118.8]}]}, "near_atoms_in_HSE06_angstrom": {"start": {"H214": [0.29, 0.41, 0.1], "H213": [-0.5, -0.83, -0.3], "O157": [0.67, 1.32, 0.09], "Ge5": [-1.24, -1.4, 0.96], "Si126": [0.07, 2.39, -1.14], "O161": [-1.19, 1.65, -1.78], "Si6": [1.79, 1.97, 1.36], "Ge13": [-2.25, 0.41, 2.34], "O148": [1.26, 2.46, -2.18], "Ge14": [0.46, -2.38, 2.45], "O175": [2.95, 0.44, -1.95], "O180": [-0.4, 3.72, -0.35], "O163": [2.56, 2.99, 0.38], "Ge9": [3.19, 0.47, 2.52], "Si4": [-2.87, -3.04, 0.15], "Si7": [-1.23, 3.85, 1.13], "Si131": [2.77, 1.95, -2.55], "Ge16": [0.39, 3.22, 2.73], "O207": [1.52, -3.96, -0.18], "O191": [-2.92, -3.19, -1.48], "O110": [-4.31, -2.64, 0.82], "O111": [-2.51, -4.46, 0.83], "O170": [1.6, -4.04, -2.76], "Ge18": [-3.74, -0.95, 3.72]}, "top, those over 0.1 Å from the start": {"H214": [0.0, 0.0, 0.0], "H213": [-0.37, -0.77, -0.28], "Ge5": [-1.25, -1.38, 1.09], "Si126": [0.07, 2.31, -1.08], "Si6": [1.7, 1.91, 1.28]}, "end, those over 0.1 Å from the start": {"H214": [-0.36, -1.04, -1.39], "H213": [-0.04, -1.71, -1.27], "Ge5": [-1.35, -1.4, 1.17], "Si126": [0.07, 2.25, -1.03], "O161": [-1.21, 1.56, -1.73], "Si6": [1.7, 1.93, 1.27], "Ge13": [-2.26, 0.52, 2.37], "O163": [2.6, 3.02, 0.47]}}, "run_times": ["r²SCAN relaxation in our DFT code (212 atoms): 55 s on 16 vCPUs (AMD EPYC).", "r²SCAN single point with a search for lower states in our DFT code, 5 runs (211 to 213 atoms): 140 to 394 s each on 16 vCPUs (AMD EPYC, Intel Xeon).", "sketches of the reaction's routes from a model of springs: 4 s on 2 vCPUs (AMD EPYC).", "searches for saddles and their ends with a learned potential, and not DFT (213 atoms): 15 s on one shared H100.", "r²SCAN single point in our DFT code, 3 runs (213 atoms): 74 to 127 s each on 16 vCPUs (AMD EPYC 9755, Intel Xeon 6975P-C).", "r²SCAN relaxation of a reaction's end in our DFT code, 5 runs (211 to 213 atoms): 100 to 380 s each on 16 vCPUs (AMD EPYC).", "r²SCAN elastic band in our DFT code (213 atoms): 1,102 s on 16 vCPUs (AMD EPYC).", "HSE06 relaxation in our DFT code (212 atoms): 328 s on 16 vCPUs (AMD EPYC).", "HSE06 single point with a search for lower states in our DFT code, 2 runs (211 to 212 atoms): 35 to 38 s each on one H200.", "HSE06 relaxation of a reaction's end in our DFT code, 2 runs (213 atoms): 303 to 592 s each on 16 vCPUs (AMD EPYC).", "HSE06 elastic band in our DFT code (213 atoms): 2,241 s on 32 vCPUs (AMD EPYC).", "HSE06 single point with a search for lower states in our DFT code, 3 runs (213 atoms): 700 to 2,766 s each on 32 vCPUs (AMD EPYC, Intel Xeon).", "HSE06 relaxation of a reaction's end in our DFT code (211 atoms): 23 s on one H200.", "HISS single point with a search for lower states in our DFT code, 3 runs (213 atoms): 691 to 848 s each on 32 vCPUs (AMD EPYC, Intel Xeon).", "HISS single point with a search for lower states in our DFT code (212 atoms): 64 s on one H100.", "HISS single point with a search for lower states in our DFT code (211 atoms): 63 s on one H200.", "r²SCAN displacements of hydrogen in our DFT code, 3 runs (213 atoms): 440 to 486 s each on 16 vCPUs (AMD EPYC, Intel Xeon 6975P-C)."]}